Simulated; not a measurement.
{"conductor": "Ta (bcc)", "boundary": "Σ29 (520)[001] symmetric tilt boundary", "disorientation_deg": 43.6, "series": ["The resistance of grain boundaries in Ta (bcc): symmetric tilt about [001]", "The resistance of the Σ29 (520)[001] symmetric tilt boundary in cubic conductors"], "method": "Landauer transmission at zero bias between two semi-infinite perfect crystals, from plane-wave PAW DFT in our DFT code, in r²SCAN, PBEsol, LAK (the meta-GGA of Lebeda, Aschebrock and Kümmel) and PBEsol+SOC (with spin–orbit coupling), all on one structure. The junction's potential comes from a slab of 183 atoms, with about 15 Å or more of each crystal, k-points that span 38 Å or more, a Gaussian smearing of 0.1 eV and no search for lower electronic states. Each crystal's potential comes from a bulk run of its own. The plane waves fade out smoothly around 330 eV in r²SCAN, 300 eV in PBEsol, 570 eV in LAK and 300 eV in PBEsol+SOC. The conductance per area, G, is averaged over the electrons' energies at 300 K, with the atoms at rest, and is summed over 177 inequivalent k-points in r²SCAN, which the program refined. With G₁ and G₂ the perfect crystals' ballistic conductances, the specific resistance is 1/G − (1/G₁ + 1/G₂)/2, a formula that takes the arriving electrons' directions to be randomised. 1 fΩ m² is 10⁻¹⁵ Ω m². In r²SCAN, PBEsol, LAK and PBEsol+SOC we left out the program's second self-consistent run, at 300 K and on refined k-points.", "structure_found_by": "The clean boundary is flat, ordered and at 0 K. 4,520 trials on interatomic potentials, ranked by the learned potential PET-MAD, proposed its forms. r²SCAN relaxed the best in a periodic bicrystal, whose boundaries are about 14 Å apart, and this is the lowest that ended soundly, or the simplest that ties with it. It was then set between two perfect crystals at r²SCAN's lattice, which were held at the offset of that bicrystal's grains, and r²SCAN relaxed the 26 Å between them again, in a slab with about 7 Å or more of each.", "tests": "On 15 ordered grain boundaries in 11 conductors, 25 Å of each crystal in the slab changed the resistance by at most 0.5%. Relaxing a region about 10 Å thicker around each of those boundaries changed its resistance by at most 2%. As a second code, SIESTA with TBtrans repeated 200 of our smaller ordered boundaries in PBEsol, on the same structures and by the same formula. Of those, 95 had a guest, and 183 were drawn at random. It gave no result on 2 more. Our DFT code's whole resistance differed from SIESTA's by a median 1.3%, and by at most 20%.", "lab_check": "This method missed its lab check. As a share of what measured polycrystals show for each boundary crossed, which is itself uncertain by up to twofold, the median resistance of clean coincidence boundaries was about 90% in Al, 20% in Cu and 20% in Ni. Against less certain measurements it was about 50% in Au and 80% in Mo. Aluminium's coherent twin resisted 9 times as much as in its one measurement, in each of two programs. Earlier studies by this method missed too, as real boundaries in bulk metals resisted more than the calculated ones.", "results": {"r²SCAN": {"specific_resistance_fOhm_m2": 0.76, "conductance_per_fOhm_m2": 0.7516, "perfect_crystal's_ballistic_conductance_per_fOhm_m2": 1.75, "percent_of_channels_reflected": 57.1, "program's_estimate_of_the_k_sum's_error_in_the_conductance_percent": 0.8}, "PBEsol": {"specific_resistance_fOhm_m2": 0.702, "conductance_per_fOhm_m2": 0.7951, "perfect_crystal's_ballistic_conductance_per_fOhm_m2": 1.8, "percent_of_channels_reflected": 55.8, "program's_estimate_of_the_k_sum's_error_in_the_conductance_percent": 0.8}, "LAK": {"specific_resistance_fOhm_m2": 0.839, "conductance_per_fOhm_m2": 0.6957, "perfect_crystal's_ballistic_conductance_per_fOhm_m2": 1.67, "percent_of_channels_reflected": 58.4, "program's_estimate_of_the_k_sum's_error_in_the_conductance_percent": 0.8}, "PBEsol+SOC": {"specific_resistance_fOhm_m2": 0.717, "conductance_per_fOhm_m2": 0.784, "perfect_crystal's_ballistic_conductance_per_fOhm_m2": 1.79, "percent_of_channels_reflected": 56.2, "program's_estimate_of_the_k_sum's_error_in_the_conductance_percent": 0.9}}, "range_across_methods_as_percent_of_their_mean": 18.2, "resistivity_that_one_such_boundary_across_a_line_every_10_nm_would_add_uOhm_cm": {"r²SCAN": 7.6, "PBEsol": 7.02, "LAK": 8.39, "PBEsol+SOC": 7.17}, "copper_calculated_likewise": {"boundary": "Σ5 (210)[001] symmetric tilt boundary", "specific_resistance_fOhm_m2": {"r²SCAN": 0.142, "PBEsol": 0.14, "LAK": 0.146}, "this_boundary's_over_that": {"r²SCAN": 5.4, "PBEsol": 5.0, "LAK": 5.7}}, "the_boundary": {"about": "In r²SCAN, for the clean boundary in the periodic bicrystal. A bond joins atoms within 3.99 Å. An atom is disturbed if its neighbours lie, as a root mean square, over a tenth of the shortest bond from their places in either grain.", "lattice_constants_A": [3.305, 3.305, 3.305], "energy_J_m2": 1.644, "excess_volume_A3_per_A2": 0.24, "repeat's_area_A2": 58.8, "the_boundary's_plane_is": "no mirror or glide plane", "disturbed_atoms_per_nm2": 28.9, "net_bonds_missing_per_nm2": 13.6, "shortest_distances_A": {"bicrystal": {"Ta–Ta": 2.59}, "bulk": {"Ta–Ta": 2.86}}}, "its_electrons": {"method": "r²SCAN", "percent_reflected_at_0.15_eV_below_the_Fermi_level_at_it_and_0.15_eV_above": [58, 57, 56], "least_and_most_Bader_charge_e": {"between_the_crystals": {"Ta": [-0.32, 0.16]}, "in_the_lower_crystal": {"Ta": 0.0}}}, "structure": {"repeat_in_the_plane_A": [[3.3048, 0.0, 0.0], [0.0, 17.797, 0.0]], "lower_crystal": {"fills_the_heights_below_A": 0.982, "vectors_A": [[3.3048, 0.0, 0.0], [0.0, 17.797, 0.0], [-1.6524, -5.2164, 0.3068]], "atoms_A": [["Ta", 0.0, 3.387, 6.965]]}, "atoms_between_A": [["Ta", 1.652, 13.521, 1.126], ["Ta", 0.0, 8.283, 1.445], ["Ta", 1.652, 3.077, 1.754], ["Ta", 0.0, 15.671, 2.045], ["Ta", 1.652, 10.429, 2.349], ["Ta", 0.0, 5.211, 2.684], ["Ta", 1.652, 0.025, 2.979], ["Ta", 0.0, 12.594, 3.258], ["Ta", 1.652, 7.342, 3.601], ["Ta", 0.0, 2.166, 3.92], ["Ta", 1.652, 14.763, 4.18], ["Ta", 0.0, 9.497, 4.49], ["Ta", 1.652, 4.293, 4.86], ["Ta", 0.0, 16.92, 5.125], ["Ta", 1.652, 11.669, 5.381], ["Ta", 0.0, 6.409, 5.778], ["Ta", 1.652, 1.257, 6.08], ["Ta", 0.0, 13.843, 6.292], ["Ta", 1.652, 8.543, 6.638], ["Ta", 0.0, 3.363, 7.053], ["Ta", 1.652, 15.997, 7.25], ["Ta", 0.0, 10.72, 7.485], ["Ta", 1.652, 5.469, 7.988], ["Ta", 0.0, 0.347, 8.246], ["Ta", 1.652, 12.924, 8.394], ["Ta", 0.0, 7.609, 8.796], ["Ta", 1.652, 2.49, 9.249], ["Ta", 0.0, 15.111, 9.376], ["Ta", 1.652, 9.823, 9.598], ["Ta", 0.0, 4.577, 10.224], ["Ta", 1.652, 17.229, 10.384], ["Ta", 0.0, 12.016, 10.478], ["Ta", 1.652, 6.686, 11.045], ["Ta", 0.0, 1.533, 11.371], ["Ta", 1.652, 14.136, 11.431], ["Ta", 0.0, 8.894, 11.67], ["Ta", 0.0, 16.276, 12.454], ["Ta", 1.652, 3.664, 12.463], ["Ta", 1.652, 11.075, 12.502], ["Ta", 0.0, 5.977, 13.391], ["Ta", 1.652, 0.92, 13.612], ["Ta", 0.0, 13.529, 13.62], ["Ta", 1.652, 8.323, 13.765], ["Ta", 1.652, 11.716, 15.004], ["Ta", 0.0, 16.919, 15.038], ["Ta", 1.652, 4.392, 15.125], ["Ta", 0.0, 9.511, 15.648], ["Ta", 0.0, 2.167, 15.833], ["Ta", 1.652, 14.742, 15.79], ["Ta", 1.652, 7.224, 16.313], ["Ta", 0.0, 12.672, 16.924], ["Ta", 1.652, 0.085, 16.998], ["Ta", 0.0, 5.155, 17.253], ["Ta", 1.652, 10.381, 17.784], ["Ta", 0.0, 15.702, 17.952], ["Ta", 1.652, 3.055, 18.103], ["Ta", 0.0, 8.206, 18.559], ["Ta", 1.652, 13.556, 18.977], ["Ta", 0.0, 0.954, 19.127], ["Ta", 1.652, 6.094, 19.412], ["Ta", 0.0, 11.332, 19.873], ["Ta", 1.652, 16.604, 20.098], ["Ta", 0.0, 3.961, 20.337], ["Ta", 1.652, 9.148, 20.716], ["Ta", 0.0, 14.443, 21.056], ["Ta", 1.652, 1.84, 21.281], ["Ta", 0.0, 7.003, 21.601], ["Ta", 1.652, 12.259, 21.983], ["Ta", 0.0, 17.502, 22.24], ["Ta", 1.652, 4.879, 22.518], ["Ta", 0.0, 10.091, 22.871], ["Ta", 1.652, 15.351, 23.179], ["Ta", 0.0, 2.754, 23.442], ["Ta", 1.652, 7.947, 23.77], ["Ta", 0.0, 13.188, 24.109], ["Ta", 1.652, 0.614, 24.386], ["Ta", 0.0, 5.805, 24.68], ["Ta", 1.652, 11.027, 25.013], ["Ta", 0.0, 16.26, 25.316], ["Ta", 1.652, 3.667, 25.607], ["Ta", 0.0, 8.873, 25.925], ["Ta", 1.652, 14.104, 26.243], ["Ta", 0.0, 1.524, 26.537], ["Ta", 1.652, 6.729, 26.84], ["Ta", 0.0, 11.956, 27.159]], "upper_crystal": {"fills_the_heights_above_A": 27.304, "vectors_A": [[-3.3048, 0.0, 0.0], [0.0, -17.797, 0.0], [1.6524, 5.2164, 0.3068]], "atoms_A": [["Ta", 0.0, 14.41, 21.013]]}}, "run_times": ["r²SCAN relaxation between two leads, in our DFT code (131 atoms): 30 s on one H100.", "r²SCAN transmission in our DFT code (183 atoms): 187 s on one H100.", "PBEsol transmission in our DFT code (183 atoms): 197 s on one H100.", "LAK transmission in our DFT code (183 atoms): 184 s on one H100.", "PBEsol+SOC transmission in our DFT code (183 atoms): 1,238 s on one H100."]}